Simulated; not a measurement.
{"series": "Ions by the loss of Cl from PCl₃₋ₙBrₙ, in the gas", "what_changes": "the number of Cl ligands that Br replaces, n", "about": "These values are gathered from the members' own records, and the series may have further members that aren't given here. A pair of members is compared in the methods that have both. The methods disagree on it if two put it in opposite orders, each by more than any stated margin, and it's otherwise too close to tell if one is within that margin. Signs are counted likewise. A percentage is null where the mean size is within the margin. Agreement between methods doesn't show that they're right.", "quantities": [{"quantity": "the threshold at 0 K of dissociative attachment, with the electron on what is lost, in eV", "methods_and_checks": ["A threshold is the least energy that an electron has to bring for the parts at rest, with no barrier or resonance calculated, and a negative one means that the step gives out energy. Single points in PySCF, in a triple-zeta basis with diffuse functions (quadruple zeta for CCSD(T)), on ωB97X-D3(BJ) structures, with a shared spin–orbit shift and, unless the value is vertical, zero-point energy. A member may never have been made. Each ion has the lowest form that any start reached. Other isomers weren't searched for, and may lie lower. Thresholds of attachment aren't checked against measurements."], "members": [{"member": "e⁻ + PCl3 → PCl2 + Cl⁻", "ωB97M-V": -0.27, "PBE0-D3(BJ)": -0.28, "r²SCAN-D4": -0.34, "B2GP-PLYP-D3(BJ)": -0.33, "CCSD(T)": -0.3}, {"member": "e⁻ + PCl2Br → PClBr + Cl⁻", "ωB97M-V": -0.29, "PBE0-D3(BJ)": -0.31, "r²SCAN-D4": -0.37, "B2GP-PLYP-D3(BJ)": -0.36, "CCSD(T)": -0.34}, {"member": "e⁻ + PClBr2 → PBr2 + Cl⁻", "ωB97M-V": -0.32, "PBE0-D3(BJ)": -0.34, "r²SCAN-D4": -0.4, "B2GP-PLYP-D3(BJ)": -0.38, "CCSD(T)": -0.37}], "agreement": {"margin": 0.05, "all methods": {"on_each_member's_sign": {"agree": 3, "disagree": 0}, "on_each_pair's_order": {"agree": 0, "disagree": 0, "too_close_to_tell": 3}}, "PBE0-D3(BJ) against ωB97M-V": {"on_each_member's_sign": {"agree": 3, "disagree": 0}, "on_each_pair's_order": {"agree": 0, "disagree": 0, "too_close_to_tell": 3}, "mean_difference": -0.0167, "mean_absolute_difference_as_percent_of_the_mean_size": 5.7, "mean_absolute_difference_in_changes_between_members_as_percent_of_their_mean_size": null}, "r²SCAN-D4 against ωB97M-V": {"on_each_member's_sign": {"agree": 3, "disagree": 0}, "on_each_pair's_order": {"agree": 0, "disagree": 0, "too_close_to_tell": 3}, "mean_difference": -0.0767, "mean_absolute_difference_as_percent_of_the_mean_size": 26.1, "mean_absolute_difference_in_changes_between_members_as_percent_of_their_mean_size": null}, "B2GP-PLYP-D3(BJ) against ωB97M-V": {"on_each_member's_sign": {"agree": 3, "disagree": 0}, "on_each_pair's_order": {"agree": 0, "disagree": 0, "too_close_to_tell": 3}, "mean_difference": -0.0633, "mean_absolute_difference_as_percent_of_the_mean_size": 21.6, "mean_absolute_difference_in_changes_between_members_as_percent_of_their_mean_size": null}, "CCSD(T) against ωB97M-V": {"on_each_member's_sign": {"agree": 3, "disagree": 0}, "on_each_pair's_order": {"agree": 0, "disagree": 0, "too_close_to_tell": 3}, "mean_difference": -0.0433, "mean_absolute_difference_as_percent_of_the_mean_size": 14.8, "mean_absolute_difference_in_changes_between_members_as_percent_of_their_mean_size": null}}}, {"quantity": "the threshold at 0 K of dissociative ionisation, in eV", "methods_and_checks": ["A threshold is the least energy that an electron has to bring for the parts at rest, with no barrier or resonance calculated, and a negative one means that the step gives out energy. Single points in PySCF, in a triple-zeta basis with diffuse functions (quadruple zeta for CCSD(T)), on ωB97X-D3(BJ) structures, with a shared spin–orbit shift and, unless the value is vertical, zero-point energy. A member may never have been made. Each ion has the lowest form that any start reached. Other isomers weren't searched for, and may lie lower. The check that follows covers only the members that are marked as within it. On 16 measured thresholds of dissociative ionisation (of halomethanes, three hydrides and three carbonyls), ωB97M-V is off by a mean of 0.25 eV (2.1%), which passes the limit of 3% that was set beforehand, as do its trends."], "members": [{"member": "e⁻ + PCl3 → PCl2⁺ + Cl + 2 e⁻", "ωB97M-V": 11.82, "PBE0-D3(BJ)": 11.94, "r²SCAN-D4": 11.92, "B2GP-PLYP-D3(BJ)": 11.78, "CCSD(T)": 11.81}, {"member": "e⁻ + PClBr2 → PBr2⁺ + Cl + 2 e⁻", "ωB97M-V": 11.63, "PBE0-D3(BJ)": 11.67, "r²SCAN-D4": 11.64, "B2GP-PLYP-D3(BJ)": 11.53, "CCSD(T)": 11.56}], "agreement": {"margin": 0.05, "all methods": {"on_each_member's_sign": {"agree": 2, "disagree": 0}, "on_each_pair's_order": {"agree": 1, "disagree": 0}}, "PBE0-D3(BJ) against ωB97M-V": {"on_each_member's_sign": {"agree": 2, "disagree": 0}, "on_each_pair's_order": {"agree": 1, "disagree": 0}, "mean_difference": 0.08, "mean_absolute_difference_as_percent_of_the_mean_size": 0.7, "mean_absolute_difference_in_changes_between_members_as_percent_of_their_mean_size": 42.1}, "r²SCAN-D4 against ωB97M-V": {"on_each_member's_sign": {"agree": 2, "disagree": 0}, "on_each_pair's_order": {"agree": 1, "disagree": 0}, "mean_difference": 0.055, "mean_absolute_difference_as_percent_of_the_mean_size": 0.5, "mean_absolute_difference_in_changes_between_members_as_percent_of_their_mean_size": 47.4}, "B2GP-PLYP-D3(BJ) against ωB97M-V": {"on_each_member's_sign": {"agree": 2, "disagree": 0}, "on_each_pair's_order": {"agree": 1, "disagree": 0}, "mean_difference": -0.07, "mean_absolute_difference_as_percent_of_the_mean_size": 0.6, "mean_absolute_difference_in_changes_between_members_as_percent_of_their_mean_size": 31.6}, "CCSD(T) against ωB97M-V": {"on_each_member's_sign": {"agree": 2, "disagree": 0}, "on_each_pair's_order": {"agree": 1, "disagree": 0}, "mean_difference": -0.04, "mean_absolute_difference_as_percent_of_the_mean_size": 0.3, "mean_absolute_difference_in_changes_between_members_as_percent_of_their_mean_size": 31.6}}}, {"quantity": "the threshold at 0 K of dissociative attachment, with the electron on what remains, in eV", "methods_and_checks": ["A threshold is the least energy that an electron has to bring for the parts at rest, with no barrier or resonance calculated, and a negative one means that the step gives out energy. Single points in PySCF, in a triple-zeta basis with diffuse functions (quadruple zeta for CCSD(T)), on ωB97X-D3(BJ) structures, with a shared spin–orbit shift and, unless the value is vertical, zero-point energy. A member may never have been made. Each ion has the lowest form that any start reached. Other isomers weren't searched for, and may lie lower. Thresholds of attachment aren't checked against measurements."], "members": [{"member": "e⁻ + PCl3 → PCl2⁻ + Cl", "ωB97M-V": 1.7, "PBE0-D3(BJ)": 1.76, "r²SCAN-D4": 1.81, "B2GP-PLYP-D3(BJ)": 1.65, "CCSD(T)": 1.59}, {"member": "e⁻ + PClBr2 → PBr2⁻ + Cl", "ωB97M-V": 1.42, "PBE0-D3(BJ)": 1.49, "r²SCAN-D4": 1.55, "B2GP-PLYP-D3(BJ)": 1.38, "CCSD(T)": 1.28}], "agreement": {"margin": 0.05, "all methods": {"on_each_member's_sign": {"agree": 2, "disagree": 0}, "on_each_pair's_order": {"agree": 1, "disagree": 0}}, "PBE0-D3(BJ) against ωB97M-V": {"on_each_member's_sign": {"agree": 2, "disagree": 0}, "on_each_pair's_order": {"agree": 1, "disagree": 0}, "mean_difference": 0.065, "mean_absolute_difference_as_percent_of_the_mean_size": 4.2, "mean_absolute_difference_in_changes_between_members_as_percent_of_their_mean_size": 3.6}, "r²SCAN-D4 against ωB97M-V": {"on_each_member's_sign": {"agree": 2, "disagree": 0}, "on_each_pair's_order": {"agree": 1, "disagree": 0}, "mean_difference": 0.12, "mean_absolute_difference_as_percent_of_the_mean_size": 7.7, "mean_absolute_difference_in_changes_between_members_as_percent_of_their_mean_size": 7.1}, "B2GP-PLYP-D3(BJ) against ωB97M-V": {"on_each_member's_sign": {"agree": 2, "disagree": 0}, "on_each_pair's_order": {"agree": 1, "disagree": 0}, "mean_difference": -0.045, "mean_absolute_difference_as_percent_of_the_mean_size": 2.9, "mean_absolute_difference_in_changes_between_members_as_percent_of_their_mean_size": 3.6}, "CCSD(T) against ωB97M-V": {"on_each_member's_sign": {"agree": 2, "disagree": 0}, "on_each_pair's_order": {"agree": 1, "disagree": 0}, "mean_difference": -0.125, "mean_absolute_difference_as_percent_of_the_mean_size": 8.0, "mean_absolute_difference_in_changes_between_members_as_percent_of_their_mean_size": 10.7}}}]}